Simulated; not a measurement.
{"formula": "Ba2TiSe4", "space_group": "P2_1/m", "property": "electric field gradients and quadrupole couplings", "method": {"name": "r²SCAN+rVV10", "program": "dft", "known_error": "In our tests on 74 crystals, 83 quadrupole couplings of various elements lay typically 10% from the measured ones, and within 25% four times in five, though small ones can be far off."}, "notes": ["The gradients are for atoms at rest. Vzz is the tensor's principal value of largest size. A coupling is the size of eQVzz/h, for the isotope's tabulated quadrupole moment Q (Stone, IAEA, INDC(NDS)-0833, 2021). A site's number counts its element's sites in the structure's order.", "The remaining notes are on the crystal's structure and ground state.", "The gap in r²SCAN+rVV10 is typically 20 to 30% too narrow, by our tests."], "structure": {"cell": {"a": 7.06, "b": 7.023, "c": 9.27, "beta": 109.28}, "sites": [["Ba", "2e", 0.2087, 0.25, 0.0408], ["Ba", "2e", 0.2935, 0.25, 0.5792], ["Ti", "2e", 0.791, 0.25, 0.2096], ["Se", "2e", 0.5793, 0.25, 0.3633], ["Se", "2e", 0.6269, 0.25, 0.9398], ["Se", "4f", 0.0157, 0.5088, 0.2754]], "relaxed_in": "r²SCAN+rVV10", "starting_structure": "a calculated one from the Alexandria database"}, "values": {"sites": {"Ba1": {"Vzz_1e21_V_per_m2": -6.69, "asymmetry": 0.55, "isotope": "137Ba", "quadrupole_coupling_size_MHz": 38.2, "highest_NQR_line_MHz": 20.0}, "Ba2": {"Vzz_1e21_V_per_m2": -3.07, "asymmetry": 0.44, "isotope": "137Ba", "quadrupole_coupling_size_MHz": 17.5, "highest_NQR_line_MHz": 9.05}, "Ti": {"Vzz_1e21_V_per_m2": 1.26, "asymmetry": 0.45, "Vzz_axis": "along b", "isotope": "49Ti", "quadrupole_coupling_size_MHz": 7.52, "highest_NQR_line_MHz": 1.58}, "Se1": {"Vzz_1e21_V_per_m2": 3.12, "asymmetry": 0.03}, "Se2": {"Vzz_1e21_V_per_m2": -2.99, "asymmetry": 0.58}, "Se3": {"Vzz_1e21_V_per_m2": -3.14, "asymmetry": 0.66}}}, "ground_state": {"method": "r²SCAN+rVV10", "program": "dft", "energy_above_hull_meV_per_atom": 0, "magnetic_order": "none"}, "run_times": {"this_property": ["r²SCAN+rVV10 single point with electric field gradients (14 atoms, 96 k-points): 15 s on 16 vCPUs (AMD EPYC)."]}}